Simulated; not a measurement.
{"material": "amorphous SiO₂/largely crystalline HfO₂ with an oxide layer of 50% Dy and 50% Gd", "family": "dipole layers between amorphous silica and largely crystalline hafnia", "design": {"dopant": "Dy", "codopant": "Gd", "share": 50}, "added_cations_1e14_per_cm2": {"Dy": 3.63, "Gd": 3.63}, "method": "Learned potentials made this structure. NEP89 quenched the two films, and PET-MAD relaxed them, and then, with every mass set to 25 u, melted the middle of the stack at 5000 K, held it at 3200 K for 4.5 ps, cooled it to 1400 K in 9 ps and then to 100 K, and relaxed it. r²SCAN in VASP at 420 eV (PAW, Γ point, dipole correction) then relaxed it for up to 12 steps, towards 0.12 eV/Å. Atoms tagged 0 stayed where the potentials put them, and those tagged 2 moved as one body. A threshold shift is the vacuum step of a blank, which is the same stack with a layer of HfO₂, less this stack's. The learned potential is poor for open 4f shells, so it melted Y in place of Dy, and only the DFT relaxation tells the two apart. There Dy is trivalent, with its 4f electrons held in the core, so their levels are left out of the gap. The learned potential is poor for open 4f shells, so it melted Y in place of Gd, and only the DFT relaxation tells the two apart. There Gd is trivalent, with its 4f electrons held in the core, so their levels are left out of the gap. Our DFT code has no PAW file of Eu, Gd or Yb with 4f in the core, so VASP calculated these cells. The undoped ones are our DFT code's.", "check_against_measurements": "This method missed its check: for six elements, differences between mean shifts were 0.32 V off, where 0.25 was allowed and predicting no change gives 0.44. That supports a large change's direction, and not its size. The other quantities are unchecked. Measured with Dy alone, in other stacks: about −0.25 V from a 1 nm cap, of which an unknown share reached the interface (Van Elshocht et al., Journal of Vacuum Science and Technology B 27, 209, 2009). Measured with Gd alone, in other stacks: about −0.35 V from a cap of unknown dose, though +0.11 V without the gate's silicon overlayer (Caraveo-Frescas et al., Applied Physics Letters, 2012).", "limits": "There is no silicon channel, gate metal or fixed charge, and the layer was put at the interface by hand. The potentials have no explicit long-range electrostatics. PET-MAD's energies favour large dipoles more than r²SCAN's do, so it probably exaggerates differences between layers. The slab's free faces can set its gap. The melt's height is fixed by an assumed volume for each oxide, which the added thickness mostly repeats.", "note": "This is one small glass. Its step scatters from glass to glass by 0.6 to 1.2 V, depending on the layer, so only the mean of many is a prediction. A state's shares are of its weight inside VASP's PAW spheres, and another division would give other shares.", "caution": "Some of these results are doubtful; see the notes after them.", "zero_of_the_shifts": "The blank only adds HfO₂ to HfO₂, which should shift nothing, yet its vacuum step lies 0.26 ± 0.05 V from that of the stack with no layer, for an unknown cause. So the zero of these shifts is unsure by about that much, and those from the blank were mostly more negative than the measured ones.", "threshold_shift_of_all_cells_V": {"mean": -0.397, "standard_error": 0.07, "cells": 128, "mean_from_the_stack_with_no_layer": -0.133}, "r2SCAN": {"vacuum_step_hafnia_less_silica_eV": -0.965, "slab_gap_eV": 4.097, "highest_filled_state_shares": {"Si": 0.0, "O": 0.91, "Hf": 0.04, "Dy": 0.03, "Gd": 0.02}, "lowest_empty_state_shares": {"Si": 0.0, "O": 0.13, "Hf": 0.84, "Dy": 0.02, "Gd": 0.0}, "threshold_shift_V": -0.64, "largest_force_left_eV_per_angstrom": 0.094, "dopants": {"Dy": {"effective_coordination_number": 5.36, "oxygen_bond_angstrom": 2.284, "share_of_its_oxygens_on_Si": 0.33, "share_of_its_oxygens_on_Hf": 0.81}, "Gd": {"effective_coordination_number": 4.76, "oxygen_bond_angstrom": 2.253, "share_of_its_oxygens_on_Si": 0.68, "share_of_its_oxygens_on_Hf": 0.32}}, "Si_O_Si_bridges": 38, "oxygens_on_one_Si": 20, "O_O_bonds": 0}, "structure_from_the_learned_potentials": {"cell_angstrom": [10.5, 10.5, 30.0], "elements": "Si Si O O Si O O Si O Si Si Si O O O O Si Si O O O O Si O O O O O Si O Si O O O O O Si O Si O Si O O O O O O O O O Si O Si Si Si Si O Si O O O O O Si Si O O O O O O Si O Hf O Hf O O O O O O O O O Hf O Hf Hf O O O O O O Hf Hf O Hf Hf O O O O O O Hf Hf O Hf Hf Hf O O Hf O Hf O O Hf O Hf O O Hf Hf O Hf O O O O O O Hf O O O O Hf O Hf O O Dy Gd Gd O O O Dy Gd O Dy O Dy O Gd O O O O O O", "tags": "01100001000110100010110101011010010101101011100000010111000111101101010122212111112121121221121211112112222111212221222222221211222111221122111111111111111111111111", "positions_angstrom": [[4.136, 7.156, 6.664], [8.774, 0.678, 12.397], [10.032, 2.813, 10.485], [8.192, 3.64, 8.982], [0.783, 10.255, 6.316], [3.46, 0.611, 9.348], [5.888, 6.121, 8.882], [2.723, 6.671, 11.107], [10.328, 5.417, 8.261], [1.398, 2.364, 6.809], [1.23, 7.497, 6.235], [6.26, 4.301, 12.147], [7.476, 8.131, 11.582], [1.045, 3.868, 6.385], [1.08, 0.696, 10.433], [9.166, 0.664, 9.181], [3.33, 0.616, 7.74], [4.938, 7.411, 9.279], [2.33, 7.572, 12.358], [4.761, 0.127, 7.201], [1.213, 10.256, 17.353], [9.542, 9.757, 11.781], [5.347, 4.935, 7.86], [3.048, 0.315, 11.953], [4.253, 4.158, 8.77], [6.058, 3.699, 13.666], [7.31, 9.97, 7.417], [1.49, 6.553, 10.069], [9.04, 8.147, 11.445], [4.71, 5.647, 6.545], [8.405, 3.014, 10.526], [0.608, 2.029, 8.19], [0.932, 1.259, 5.68], [7.968, 1.561, 11.256], [3.703, 7.352, 8.223], [3.26, 5.147, 11.174], [5.804, 9.42, 7.485], [2.803, 2.736, 10.575], [9.718, 6.412, 14.029], [8.168, 1.87, 7.035], [10.487, 1.545, 9.584], [9.794, 10.191, 6.912], [8.64, 5.199, 13.925], [3.838, 1.374, 14.996], [2.046, 3.737, 20.696], [0.265, 6.257, 5.792], [1.03, 7.616, 7.864], [5.348, 8.243, 6.417], [2.071, 10.156, 7.334], [5.714, 8.797, 8.989], [7.937, 3.423, 7.409], [0.59, 5.596, 14.395], [8.584, 0.428, 7.659], [2.687, 1.128, 10.65], [3.922, 3.898, 10.375], [0.956, 3.808, 19.471], [6.418, 3.913, 7.232], [10.377, 4.962, 6.698], [2.784, 7.264, 5.807], [4.184, 7.483, 10.707], [3.597, 7.109, 16.531], [9.856, 7.374, 12.673], [7.059, 9.337, 15.768], [0.256, 6.779, 9.029], [3.543, 10.258, 14.852], [5.86, 5.811, 12.092], [2.973, 2.084, 7.111], [9.652, 7.593, 9.977], [0.846, 8.879, 5.465], [9.125, 7.282, 15.284], [8.918, 4.305, 6.454], [7.532, 0.194, 15.106], [3.516, 0.255, 24.471], [10.135, 7.252, 23.008], [6.002, 2.003, 22.708], [5.774, 3.755, 19.127], [5.999, 5.502, 22.715], [4.584, 7.335, 20.885], [8.802, 3.741, 16.219], [3.611, 3.907, 15.955], [9.903, 0.271, 20.882], [1.252, 2.322, 18.821], [0.75, 9.001, 22.715], [4.035, 2.491, 18.553], [0.748, 5.503, 22.721], [8.453, 5.461, 20.428], [5.929, 6.875, 14.676], [2.222, 2.003, 24.1], [5.308, 8.209, 15.988], [8.764, 3.751, 24.476], [8.725, 2.008, 22.512], [6.615, 1.452, 15.61], [4.594, 0.413, 20.891], [3.478, 2.01, 22.516], [7.335, 7.351, 20.321], [10.135, 3.752, 23.005], [0.383, 0.41, 19.078], [7.342, 10.412, 20.474], [8.106, 1.699, 20.374], [5.169, 2.962, 15.248], [6.0, 9.002, 22.712], [4.677, 8.712, 18.642], [7.223, 5.299, 18.828], [3.476, 9.0, 22.519], [3.513, 3.752, 24.474], [8.722, 5.502, 22.519], [2.221, 5.501, 24.104], [7.954, 2.223, 17.083], [4.664, 9.293, 14.148], [3.69, 9.176, 20.377], [2.221, 9.001, 24.103], [8.646, 8.898, 20.445], [8.764, 0.255, 24.466], [8.762, 7.252, 24.478], [7.47, 9.001, 24.1], [9.566, 9.273, 18.683], [10.138, 0.253, 22.999], [6.323, 3.751, 24.526], [3.473, 5.502, 22.518], [7.472, 2.003, 24.096], [3.512, 7.252, 24.473], [4.888, 0.253, 23.001], [6.325, 0.254, 24.526], [1.073, 3.751, 24.532], [3.319, 2.019, 20.347], [7.47, 5.501, 24.103], [4.572, 5.473, 18.918], [2.507, 8.5, 17.522], [1.075, 0.253, 24.526], [1.072, 7.254, 24.535], [6.322, 7.253, 24.528], [6.263, 3.719, 16.789], [3.775, 9.783, 16.424], [9.259, 1.653, 18.658], [4.884, 3.752, 23.0], [8.724, 8.998, 22.517], [0.977, 7.537, 16.774], [8.906, 0.614, 15.943], [0.75, 2.004, 22.712], [4.885, 7.25, 23.002], [1.479, 4.995, 18.506], [5.812, 7.032, 19.044], [4.715, 3.543, 20.857], [10.018, 4.095, 20.209], [2.925, 5.823, 20.283], [10.056, 3.435, 14.443], [1.402, 9.546, 12.493], [7.402, 3.66, 20.693], [9.796, 7.128, 20.89], [2.003, 9.982, 14.458], [2.501, 2.081, 16.823], [1.936, 5.438, 16.229], [2.227, 0.186, 19.998], [9.824, 8.954, 16.552], [2.286, 7.93, 19.472], [7.416, 5.618, 15.836], [1.063, 3.286, 15.92], [5.668, 7.773, 12.671], [6.578, 7.222, 17.215], [9.89, 1.531, 13.168], [7.779, 4.079, 11.543], [5.282, 3.441, 11.125], [7.676, 0.118, 13.49], [6.816, 2.051, 18.762]]}, "structure_after_r2SCAN": {"cell_angstrom": [10.5, 10.5, 30.0], "elements": "Si Si O O Si O O Si O Si Si Si O O O O Si Si O O O O Si O O O O O Si O Si O O O O O Si O Si O Si O O O O O O O O O Si O Si Si Si Si O Si O O O O O Si Si O O O O O O Si O Hf O Hf O O O O O O O O O Hf O Hf Hf O O O O O O Hf Hf O Hf Hf O O O O O O Hf Hf O Hf Hf Hf O O Hf O Hf O O Hf O Hf O O Hf Hf O Hf O O O O O O Hf O O O O Hf O Hf O O Dy Gd Gd O O O Dy Gd O Dy O Dy O Gd O O O O O O", "tags": "01100001000110100010110101011010010101101011100000010111000111101101010122212111112121121221121211112112222111212221222222221211222111221122111111111111111111111111", "positions_angstrom": [[4.136, 7.156, 6.664], [8.703, 0.646, 12.274], [10.02, 2.812, 10.488], [8.192, 3.64, 8.982], [0.783, 10.255, 6.316], [3.46, 0.611, 9.348], [5.888, 6.121, 8.882], [2.709, 6.674, 11.115], [10.328, 5.417, 8.261], [1.398, 2.364, 6.809], [1.23, 7.497, 6.235], [6.281, 4.395, 12.118], [7.437, 8.175, 11.424], [1.045, 3.868, 6.385], [1.087, 0.706, 10.422], [9.166, 0.664, 9.181], [3.33, 0.616, 7.74], [4.938, 7.411, 9.279], [2.338, 7.571, 12.371], [4.761, 0.127, 7.201], [1.099, 10.228, 17.142], [9.485, 9.78, 11.63], [5.347, 4.935, 7.86], [3.043, 0.28, 11.945], [4.253, 4.158, 8.77], [6.082, 3.887, 13.677], [7.31, 9.97, 7.417], [1.462, 6.568, 10.092], [8.997, 8.181, 11.318], [4.71, 5.647, 6.545], [8.389, 3.015, 10.507], [0.608, 2.029, 8.19], [0.932, 1.259, 5.68], [7.888, 1.562, 11.169], [3.703, 7.352, 8.223], [3.242, 5.15, 11.165], [5.804, 9.42, 7.485], [2.83, 2.727, 10.6], [9.676, 6.445, 13.878], [8.168, 1.87, 7.035], [10.485, 1.548, 9.582], [9.794, 10.191, 6.912], [8.592, 5.248, 13.736], [3.785, 1.402, 14.834], [2.01, 3.641, 20.489], [0.265, 6.257, 5.792], [1.03, 7.616, 7.864], [5.348, 8.243, 6.417], [2.071, 10.156, 7.334], [5.714, 8.797, 8.989], [7.937, 3.423, 7.409], [0.547, 5.63, 14.213], [8.584, 0.428, 7.659], [2.697, 1.121, 10.656], [3.928, 3.906, 10.382], [0.904, 3.74, 19.288], [6.418, 3.913, 7.232], [10.377, 4.962, 6.698], [2.784, 7.264, 5.807], [4.14, 7.499, 10.677], [3.505, 7.149, 16.347], [9.839, 7.44, 12.548], [6.972, 9.336, 15.645], [0.256, 6.779, 9.029], [3.482, 10.291, 14.752], [5.895, 5.899, 11.963], [2.973, 2.084, 7.111], [9.624, 7.613, 9.882], [0.846, 8.879, 5.465], [9.043, 7.29, 15.122], [8.918, 4.305, 6.454], [7.446, 0.178, 14.957], [3.462, 0.172, 24.224], [10.082, 7.17, 22.76], [5.948, 1.921, 22.46], [5.72, 3.686, 18.909], [5.946, 5.42, 22.468], [4.554, 7.26, 20.646], [8.718, 3.708, 16.006], [3.565, 3.895, 15.818], [9.859, 0.195, 20.658], [1.17, 2.264, 18.609], [0.697, 8.918, 22.468], [3.972, 2.432, 18.339], [0.694, 5.421, 22.474], [8.4, 5.391, 20.215], [5.828, 6.926, 14.552], [2.169, 1.921, 23.852], [5.23, 8.232, 15.918], [8.71, 3.669, 24.229], [8.671, 1.926, 22.265], [6.546, 1.46, 15.412], [4.543, 0.334, 20.658], [3.424, 1.928, 22.268], [7.296, 7.278, 20.111], [10.082, 3.67, 22.757], [0.318, 0.366, 18.875], [7.302, 10.335, 20.252], [8.036, 1.624, 20.154], [5.113, 2.973, 15.123], [5.947, 8.919, 22.465], [4.672, 8.635, 18.405], [7.143, 5.239, 18.639], [3.422, 8.918, 22.272], [3.46, 3.67, 24.227], [8.668, 5.419, 22.272], [2.168, 5.419, 23.857], [7.896, 2.202, 16.898], [4.601, 9.333, 14.076], [3.676, 9.096, 20.135], [2.168, 8.919, 23.856], [8.587, 8.819, 20.226], [8.711, 0.173, 24.219], [8.709, 7.17, 24.23], [7.417, 8.919, 23.853], [9.509, 9.222, 18.485], [10.085, 0.171, 22.752], [6.269, 3.669, 24.278], [3.419, 5.419, 22.27], [7.419, 1.921, 23.849], [3.459, 7.169, 24.225], [4.835, 0.171, 22.754], [6.272, 0.172, 24.278], [1.019, 3.669, 24.284], [3.281, 1.937, 20.132], [7.417, 5.419, 23.855], [4.514, 5.395, 18.698], [2.397, 8.511, 17.336], [1.022, 0.171, 24.278], [1.019, 7.172, 24.288], [6.269, 7.171, 24.281], [6.202, 3.67, 16.664], [3.695, 9.836, 16.331], [9.193, 1.602, 18.448], [4.831, 3.67, 22.753], [8.671, 8.916, 22.27], [0.886, 7.536, 16.603], [8.824, 0.608, 15.772], [0.697, 1.922, 22.465], [4.832, 7.168, 22.754], [1.417, 4.941, 18.333], [5.777, 6.932, 18.847], [4.666, 3.452, 20.631], [9.97, 4.024, 20.03], [2.887, 5.744, 20.056], [10.013, 3.438, 14.241], [1.32, 9.523, 12.442], [7.358, 3.597, 20.47], [9.743, 7.055, 20.658], [1.927, 10.012, 14.4], [2.432, 2.069, 16.643], [1.88, 5.449, 16.064], [2.204, 0.109, 19.714], [9.745, 8.957, 16.372], [2.264, 7.867, 19.255], [7.298, 5.596, 15.575], [1.013, 3.295, 15.732], [5.632, 7.894, 12.584], [6.528, 7.162, 17.027], [9.832, 1.476, 13.042], [7.788, 4.077, 11.534], [5.288, 3.483, 11.153], [7.601, 0.051, 13.343], [6.75, 1.976, 18.564]]}, "notes_on_the_results": {"known_limit": "Where our DFT code holds a lanthanide's 4f shell in the core, it uses pslibrary's PAW files with an added f projector. That projector was set by agreement with VASP, so a repeat in VASP isn't wholly independent. "}, "run_times": ["melt and quench of 2 cells with the learned potential PET-MAD, 64 runs (164 atoms): 2,118 to 5,476 s each on 4 vCPUs (AMD EPYC, Intel Xeon).", "r²SCAN relaxation in VASP, 128 runs (164 atoms): 1,031 to 5,583 s each on 16 vCPUs (AMD EPYC, Intel Xeon).", "HSE06 single point in VASP, 4 runs (164 atoms): 1,487 to 2,239 s each on 16 vCPUs (AMD EPYC)."]}